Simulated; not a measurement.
{"formula": "Ba2PtCuAl4", "space_group": "Amm2", "property": "Bader charges", "method": {"name": "r²SCAN, with Bader's analysis of the density", "program": "our DFT code", "known_error": "In our tests on over 100 crystals, our DFT code's and VASP's mean charges of an element differed by 0.01 e in the median, and by about 0.3 e at most, in perchlorates, where our DFT code's match a calculation with all the electrons."}, "notes": ["Sites are numbered by element in the order of the structure's list, and are given only where an element's atoms differ by 0.05 e or more.", "A Bader charge is not an oxidation state: in a salt it's usually smaller, and in an alloy it also counts how the atoms share the space.", "Our own script averages the atoms' charges, and gives any maximum of the density on a bond between two like atoms of a non-metal or metalloid to those atoms.", "Electrons between the atoms, as in an electride, count as an atom's unless the density has a maximum there.", "The values leave out spin–orbit coupling."], "values": {"mean_charges_e": {"Ba": 1.16, "Pt": -3.71, "Cu": -2.17, "Al": 0.89}, "charges_of_unlike_sites_e": {"Al1": 1.06, "Al2": 0.72}, "mean_basin_volumes_Å3": {"Ba": 29.1, "Pt": 38.6, "Cu": 27.0, "Al": 17.2}}, "structure": {"cell": {"a": 7.318, "b": 4.233, "c": 12.447}, "sites": [["Ba", "2a", 0, 0, 0], ["Ba", "2b", 0.5, 0, 0.082], ["Pt", "2a", 0, 0, 0.2661], ["Cu", "2b", 0.5, 0, 0.8134], ["Al", "4c", 0.1881, 0, 0.7321], ["Al", "4c", 0.3161, 0, 0.3528]], "relaxed_in": "r²SCAN", "starting_structure": "a calculated one from the Open Quantum Materials Database"}, "ground_state": {"method": "r²SCAN", "program": "our DFT code", "energy_above_hull_meV_per_atom": 7, "magnetic_order": "none"}, "run_times": {"this_property": ["Our DFT code, r²SCAN single point with Bader charges (8 atoms, 480 k-points): 31 s on 4 vCPUs (AMD EPYC)."]}}